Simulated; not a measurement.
{"material": "amorphous As₃₈Si₂₉Se₃₃", "family": "selector and phase-change alloys", "design": {"base": "As", "second": "Se", "second_percent": 33, "third": "Si", "third_percent": 29, "fourth": null, "fourth_percent": 0}, "nominal_atomic_percent": {"As": 38.0, "Se": 33.0, "Si": 29.0}, "method": "One cell of this glass, which learned potentials quenched from the melt and DFT then relaxed. One cell's values scatter about the glass's. The melts were cooled under a load, which was chosen to bring six trial glasses near their measured densities. So fast a quench leaves more disorder than a real glass has, and the composition may really crystallise or unmix. VASP then calculated the cells in r²SCAN+rVV10 at one k-point, without spin. A cell counts as relaxed if no force is over 0.15 eV/Å. A learned potential proposes how the ions follow a strain or a field, and directions in which it slides are pinned. That can leave one cell's modulus a fifth too high. The moduli are Voigt's averages, an upper bound. Neighbours are counted within 0.4 Å of the sum of their covalent radii but not across four-membered rings, and their means are over the atoms. The mean bond length averages each kind of bond's median. The formation energy is from the elements' crystals and molecules, whose runs had their own cutoff and k-meshes, with no correction. The electrons' responses are plain r²SCAN's. The spectrum is of independent electrons on a finer mesh, with the empty bands raised by HSE06's shift. Tauc's line is fitted where α is 100,000 to 400,000 per cm. The index is at 1550 nm, from that spectrum alone. The index leaves out the defects' absorption, below the Tauc gap or under 0.25 eV in r²SCAN. A nearly gapless cell's index can be a fifth from the others'.", "check_against_measurements": {"summary": "Against measurements on chalcogenide films and glasses, this method's mean error, and its root-mean-square error in a change, were: density 3% low and 4% (32 cases, and 1 with no value); Young's modulus 14% low and 20% (32 cases); index 7% high and 11% (18 cases); dielectric constant κ 4% high and 24% (8 cases, and 2 with no value); Tauc gap 22% low and 29% (27 cases). Over amorphous materials of all sorts, they were 1% high and 2% for 50 bond lengths, and 1% high and 13% for 53 coordination numbers. Between like materials the Tauc gap did no better than predicting no change. There were too few cases to judge dielectric constant κ. No formation energy or thermal conductivity was compared.", "properties": {"density": {"bar": "met", "least_change_taken_as_resolved": "10%"}, "Young's modulus": {"bar": "missed, with an error in a change of 20%, against a bar of 13% and 44% for predicting no change", "least_change_taken_as_resolved": "22%"}, "refractive index": {"bar": "missed, with an error in a change of 11%, against a bar of 3.5% and 22% for predicting no change", "least_change_taken_as_resolved": "13%"}, "mean bond length": {"bar": "missed, with an error in a change of 2.7% among films, against a bar of 2% and 22% for predicting no change", "least_change_taken_as_resolved": "4%"}, "mean coordination number": {"bar": "missed, with an error in a change of 13% (15% among films), against a bar of 10% and 69% for predicting no change", "least_change_taken_as_resolved": "17%"}}, "failed": {"Tauc gap, between like materials": "an error in a change of 29%, against a bar of 9% and 24% for predicting no change"}}, "atoms_in_the_cell": {"As": 38, "Se": 33, "Si": 29}, "density_g_per_cm3": 3.761, "youngs_modulus_gpa": 22.176, "mean_coordination": 2.94, "mean_bond_length_angstrom": 2.376, "formation_energy_ev_per_atom": -0.146, "refractive_index": 2.648, "tauc_gap_ev": 1.928, "bulk_modulus_gpa": 15.87, "shear_modulus_gpa": 8.751, "hse06_gap_between_levels_at_gamma_ev": 1.815, "failures": ["It gave no response to a field. The electrons didn't reach self-consistency."], "structure_from_the_learned_potential": {"cubic_cell_side_angstrom": 13.992, "positions_angstrom": {"As": [[10.955, 2.984, 9.393], [4.415, 0.958, 7.508], [5.625, 0.681, 5.311], [6.794, 6.094, 2.725], [0.975, 8.281, 7.167], [8.61, 2.213, 8.926], [0.134, 5.296, 2.58], [11.646, 8.254, 11.992], [9.833, 8.977, 4.265], [5.45, 6.993, 0.872], [8.75, 11.001, 13.894], [12.241, 9.369, 1.558], [0.695, 6.138, 5.965], [9.031, 0.519, 12.013], [2.486, 13.843, 6.465], [2.516, 5.462, 13.186], [1.608, 12.089, 8.145], [13.169, 6.938, 4.146], [11.182, 3.359, 6.969], [2.995, 6.428, 5.049], [13.454, 6.488, 0.499], [5.164, 12.811, 8.457], [6.57, 0.16, 12.414], [13.825, 10.61, 4.676], [2.816, 0.704, 10.791], [11.38, 6.793, 7.711], [11.692, 12.671, 4.0], [2.682, 8.896, 5.456], [13.658, 12.812, 9.444], [0.338, 0.766, 10.768], [10.232, 12.392, 12.505], [4.336, 4.596, 11.807], [13.955, 12.527, 3.056], [2.641, 3.227, 4.439], [3.227, 12.396, 9.932], [8.966, 13.852, 9.604], [9.324, 1.796, 6.575], [11.259, 4.133, 12.779]], "Se": [[9.074, 5.599, 5.202], [3.398, 11.803, 3.211], [10.352, 4.399, 2.226], [6.467, 7.366, 11.347], [0.382, 11.382, 13.169], [6.063, 3.971, 6.562], [2.926, 8.343, 10.67], [0.729, 2.707, 7.975], [9.572, 7.287, 0.441], [7.899, 2.617, 3.42], [8.32, 11.954, 5.723], [13.055, 0.821, 0.198], [7.826, 8.634, 7.34], [4.13, 6.005, 8.388], [1.342, 3.355, 13.535], [8.223, 5.494, 8.959], [13.491, 1.625, 4.798], [10.221, 13.859, 2.144], [2.557, 1.252, 3.013], [7.799, 4.232, 13.383], [6.4, 9.753, 3.126], [4.895, 10.895, 13.914], [4.67, 3.268, 1.171], [6.606, 13.445, 2.132], [9.679, 8.809, 10.697], [2.804, 0.14, 13.159], [13.855, 5.403, 10.766], [2.093, 8.531, 1.968], [12.191, 13.723, 7.751], [11.154, 10.55, 7.625], [4.227, 9.501, 7.217], [6.839, 10.971, 10.758], [13.149, 9.02, 10.228]], "Si": [[2.994, 7.991, 8.4], [1.421, 1.901, 5.962], [5.979, 3.825, 2.945], [2.287, 6.344, 2.763], [5.378, 11.513, 2.062], [13.092, 11.485, 1.077], [13.571, 4.645, 12.928], [11.236, 8.754, 9.039], [0.073, 8.859, 3.045], [11.552, 13.078, 0.357], [8.077, 3.545, 5.545], [0.59, 13.653, 12.852], [6.743, 13.225, 10.202], [9.352, 10.003, 6.351], [6.106, 5.737, 12.939], [4.441, 6.619, 10.577], [11.666, 5.937, 11.283], [8.344, 10.767, 3.748], [3.644, 13.769, 4.35], [9.064, 6.689, 7.227], [10.486, 5.327, 9.405], [12.851, 1.765, 6.993], [3.762, 5.391, 1.185], [6.743, 11.816, 12.871], [11.234, 5.68, 0.56], [8.525, 5.402, 1.245], [11.619, 10.365, 3.63], [8.561, 12.229, 1.927], [4.957, 2.938, 4.85]]}}, "structure_relaxed_by_dft": {"cubic_cell_side_angstrom": 14.039, "positions_angstrom": {"As": [[11.063, 2.863, 9.308], [4.129, 0.759, 7.313], [5.523, 0.54, 5.22], [6.776, 6.158, 2.813], [1.06, 8.295, 7.189], [8.662, 2.136, 8.99], [0.145, 5.281, 2.567], [11.701, 8.187, 12.071], [9.833, 9.177, 4.29], [5.528, 7.103, 0.886], [8.89, 11.086, 13.952], [12.142, 9.654, 1.812], [0.798, 6.125, 5.972], [9.256, 0.432, 11.918], [2.267, 13.505, 6.171], [2.536, 5.589, 13.195], [1.606, 11.688, 9.017], [13.219, 6.884, 4.194], [11.162, 3.137, 6.844], [3.052, 6.496, 4.985], [13.452, 6.583, 0.56], [5.113, 12.835, 8.493], [6.806, 0.134, 12.331], [13.973, 10.507, 4.846], [2.914, 0.787, 11.018], [11.354, 6.758, 7.703], [11.697, 13.06, 4.333], [2.668, 8.991, 5.416], [13.796, 12.737, 9.766], [0.43, 0.688, 10.981], [10.476, 12.363, 12.574], [4.371, 4.714, 11.838], [14.011, 12.592, 3.47], [2.617, 3.187, 4.512], [3.484, 12.519, 10.328], [9.152, 13.797, 9.507], [9.155, 1.741, 6.583], [11.343, 4.108, 12.861]], "Se": [[8.981, 5.588, 5.262], [3.308, 11.983, 2.766], [10.382, 4.454, 2.288], [6.594, 7.397, 11.459], [0.444, 11.542, 13.594], [5.958, 3.829, 6.613], [3.088, 8.508, 10.655], [0.463, 2.201, 7.825], [9.601, 7.32, 0.476], [7.89, 2.651, 3.429], [8.223, 11.98, 5.838], [13.126, 0.947, 0.309], [7.76, 8.561, 7.433], [4.399, 6.199, 8.402], [1.361, 3.497, 13.659], [8.276, 5.386, 9.056], [13.548, 1.852, 4.426], [10.003, 0.253, 1.801], [2.635, 1.404, 2.862], [7.818, 4.254, 13.533], [6.443, 9.962, 3.089], [5.045, 10.933, 13.781], [4.689, 3.428, 1.139], [6.568, 13.579, 1.975], [9.704, 8.73, 10.818], [2.878, 0.307, 13.425], [13.927, 5.415, 10.827], [1.999, 8.578, 1.968], [12.367, 13.25, 6.718], [10.989, 10.532, 7.781], [4.242, 9.664, 7.122], [6.977, 10.983, 10.662], [13.143, 8.963, 10.247]], "Si": [[3.136, 8.106, 8.384], [1.361, 1.634, 5.787], [5.961, 3.867, 2.986], [2.26, 6.41, 2.739], [5.389, 11.638, 1.898], [13.097, 11.731, 1.39], [13.616, 4.745, 13.008], [11.202, 8.688, 9.098], [14.031, 8.887, 3.116], [11.588, 13.269, 0.47], [7.986, 3.536, 5.584], [0.675, 13.79, 13.142], [6.887, 13.241, 10.098], [9.234, 9.997, 6.421], [6.156, 5.769, 13.041], [4.569, 6.746, 10.618], [11.705, 5.88, 11.311], [8.385, 11.009, 3.735], [3.526, 13.797, 4.187], [9.022, 6.644, 7.312], [10.559, 5.229, 9.395], [12.738, 1.461, 6.527], [3.792, 5.547, 1.162], [6.926, 11.829, 12.792], [11.253, 5.698, 0.582], [8.535, 5.461, 1.332], [11.715, 10.628, 4.015], [8.601, 12.487, 1.855], [4.924, 2.832, 4.835]]}}, "run_times": ["melt and quench on a learned NEP in LAMMPS, and an anneal on PET-MAD-S 1.6, 6 runs (100 atoms): 1,059 to 1,905 s each on 4 vCPUs (AMD EPYC).", "r²SCAN+rVV10 relaxation in VASP, 6 runs (100 atoms): 368 to 755 s each on 16 vCPUs (AMD EPYC, Intel Xeon).", "r²SCAN response to a field in VASP (100 atoms): 1,552 s on 16 vCPUs (AMD EPYC).", "r²SCAN+rVV10 force constants in VASP (100 atoms): 609 s on 16 vCPUs (AMD EPYC).", "r²SCAN+rVV10 elastic constants in VASP, 6 runs (100 atoms): 642 to 1,315 s each on 16 vCPUs (AMD EPYC, Intel Xeon).", "HSE06 levels in VASP, 4 runs (100 atoms): 108 to 162 s each on 16 vCPUs (AMD EPYC, Intel Xeon).", "r²SCAN optical spectrum in VASP, 4 runs (100 atoms): 531 to 1,189 s each on 16 vCPUs (AMD EPYC).", "r²SCAN response to a field in VASP, with no result, 3 runs: 76 to 6,227 s each on 16 vCPUs (AMD EPYC)."]}